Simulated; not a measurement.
{"formula": "Fe2TaAl", "space_group": "Fm-3m", "property": "relaxed structure and formation energy", "method": {"name": "r²SCAN", "program": "dft", "known_error": "On alloys and other crystals with few anions or none in our tests, it missed measured formation enthalpies by 0.05 eV per atom and volumes by 1.5% on average. Its competing phases and elements may have used one too. Put on one zero, their energies agreed within 0.13 meV per atom in nine of ten, but about one magnetic run in fifty ended in another state."}, "notes": ["A learned potential took the relaxation's first steps, and DFT finished it. No distortion of lower symmetry was looked for, except any that an order of spins or orbitals brings, so the crystal may be unstable against one.", "The values with spin–orbit coupling rest on a further run, with no atom moved. All the others leave it out.", "The hull is built from a list of measured and predicted phases of these elements, in the same method. Most of those were relaxed by a learned potential and then loosely by DFT, which in a few left the potential's cell as it was.", "In our tests the cohesive energies of 22 transition metals missed by 0.4 eV per atom on average, and a compound carries its elements' errors in proportion.", "Our list of phases has no other structure of this formula, so none was compared.", "The relaxed crystal is itself among the listed phases, one from the Materials Project.", "r²SCAN puts the magnetic metals Cr, Fe and Co too low in energy beside many of their compounds, so one that has been made can seem unstable, most of all where that element is among its competing phases. In our tests, the formation energies of CoSb, Co₂P, Zr₂Co, HfCo₂, FeGe, FeSi and Cr₃Si lay about 0.1 to 0.2 eV per atom above measured ones, but those of Pt's alloys with Cr or Fe (CrPt₃, FePt, FePt₃ and Fe₃Pt) lay about as far below.", "In an intermetallic compound, boride, carbide or silicide of a transition metal, the gap in r²SCAN can be too wide as well as too narrow."], "values": {"formation_energy_eV_per_atom": -0.289, "energy_above_hull_meV_per_atom": 0, "cohesive_energy_eV_per_atom": 5.51, "band_gap_eV": 0.73, "gap_is_direct": false, "least_direct_gap_eV": 0.77, "density_g_per_cm3": 10.52, "volume_Å3_per_atom": 12.61, "magnetic_order": "none", "formation_energy_with_spin_orbit_eV_per_atom": -0.293, "band_gap_with_spin_orbit_eV": 0.68, "least_direct_gap_with_spin_orbit_eV": 0.72, "dimensions_of_bonding": 3, "is_polar": false, "nearest_neighbours_Å": {"Fe–Al": 2.54, "Fe–Ta": 2.54}, "neighbours": {"Fe": "4 Ta at 2.54 Å, 4 Al at 2.54 Å and 6 Fe at 2.93 Å", "Ta": "8 Fe at 2.54 Å and 6 Al at 2.93 Å", "Al": "8 Fe at 2.54 Å and 6 Ta at 2.93 Å"}, "lowest_mixture_of_other_formulas": [{"formula": "Ta2Fe3Al", "space_group": "P6_3/mmc", "share_of_atoms": 0.5, "formation_energy_eV_per_atom": -0.24, "structure_is_from": "our own calculations"}, {"formula": "Fe2Al", "space_group": "P-3m1", "share_of_atoms": 0.25, "formation_energy_eV_per_atom": -0.227, "structure_is_from": "Alexandria"}, {"formula": "TaFeAl", "space_group": "Amm2", "share_of_atoms": 0.25, "formation_energy_eV_per_atom": -0.305, "structure_is_from": "the Materials Project"}], "energy_above_that_mixture_meV_per_atom": -36}, "structure": {"cell": {"a": 5.865}, "sites": [["Fe", "8c", 0.25, 0.25, 0.25], ["Ta", "4a", 0, 0, 0], ["Al", "4b", 0.5, 0.5, 0.5]], "relaxed_in": "r²SCAN", "before_relaxation": {"source": "a calculated one from the Open Quantum Materials Database", "space_group": "Fm-3m", "cell": {"a": 5.897}, "sites": [["Fe", "8c", 0.25, 0.25, 0.25], ["Ta", "4a", 0, 0, 0], ["Al", "4b", 0.5, 0.5, 0.5]]}}, "notes_on_the_results": {"notes": ["The formation energy is relative to ferromagnetic bcc Fe, bcc Ta and fcc Al.", "No moments survive from a start with parallel spins.", "The band gap is indirect, from Γ to X. The least direct gap lies at Γ."]}, "run_times": {"relaxation_and_ground_state": ["The learned potential PET-OMat, first guess at the structure, which DFT may not use (4 atoms): 7 s on 4 vCPUs (Intel Xeon).", "r²SCAN single point, 4 runs (4 atoms): from 4 s (6×6×6 k-mesh, spin-polarised) to 5 s (6×6×6 k-mesh) on 4 vCPUs, summing to 18 s.", "r²SCAN relaxation (4 atoms, 7×7×7 k-mesh, 5 steps): 6 s on 4 vCPUs (AMD EPYC).", "r²SCAN single point with band energies, 2 runs (4 atoms, 432 k-points): 5 s (bands at 11 k-points) and 6 s (bands at 97 k-points) on 4 vCPUs (AMD EPYC).", "r²SCAN+SOC single point with band energies (4 atoms, 6×6×6 k-mesh, bands at 8 k-points): 7 s on 4 vCPUs (AMD EPYC).", "Together these used 3.3 vCPU-minutes."]}}